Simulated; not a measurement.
{"formula": "La2NiGa3", "space_group": "Cm", "property": "electric field gradients and quadrupole couplings", "method": {"name": "r²SCAN", "program": "our DFT code", "known_error": "In our tests on 74 crystals, 83 quadrupole couplings of various elements lay typically 10% from the measured ones, and within 25% four times in five, though small ones can be far off."}, "notes": ["The gradients are for atoms at rest. Vzz is the tensor's principal value of largest size. A coupling is the size of eQVzz/h, for the isotope's tabulated quadrupole moment Q (Stone, IAEA, INDC(NDS)-0833, 2021). A site's number counts its element's sites in the structure's order.", "The gradient at Ni is less sure than the known error says. In our repeats of gradients over 0.3 × 10²¹ V/m² that passed our other checks, our DFT code's and VASP's sizes differed by over a quarter at 17 of 48 sites of Ni and 12 of 44 of Ir, against 4% of all others."], "caution": "Some of these results are doubtful; see the notes after them.", "structure": {"cell": {"a": 10.493, "b": 4.558, "c": 7.404, "beta": 133.39}, "sites": [["La", "2a", 0, 0, 0], ["La", "2a", 0.4973, 0, 0.5937], ["Ni", "2a", 0.1746, 0, 0.553], ["Ga", "2a", 0.2963, 0, 0.9832], ["Ga", "2a", 0.6818, 0, 0.4027], ["Ga", "2a", 0.8194, 0, 0.2023]], "relaxed_in": "r²SCAN", "starting_structure": "a calculated one from the Alexandria database"}, "values": {"sites": {"La1": {"Vzz_1e21_V_per_m2": 9.04, "asymmetry": 0.55, "isotope": "139La", "quadrupole_coupling_size_MHz": 45.0, "highest_NQR_line_MHz": 9.34}, "La2": {"Vzz_1e21_V_per_m2": 12.4, "asymmetry": 0.18, "isotope": "139La", "quadrupole_coupling_size_MHz": 61.7, "highest_NQR_line_MHz": 13.2}, "Ni": {"Vzz_1e21_V_per_m2": -2.44, "asymmetry": 0.48, "isotope": "61Ni", "quadrupole_coupling_size_MHz": 9.55, "highest_NQR_line_MHz": 4.96}, "Ga1": {"Vzz_1e21_V_per_m2": -2.83, "asymmetry": 0.23, "Vzz_axis": "at 15° to its shortest bond (to Ni)", "isotope": "69Ga", "quadrupole_coupling_size_MHz": 11.7, "highest_NQR_line_MHz": 5.89}, "Ga2": {"Vzz_1e21_V_per_m2": 6.71, "asymmetry": 0.85, "Vzz_axis": "at 82° to its shortest bond (to Ni)", "isotope": "69Ga", "quadrupole_coupling_size_MHz": 27.7, "highest_NQR_line_MHz": 15.4}, "Ga3": {"Vzz_1e21_V_per_m2": -2.48, "asymmetry": 0.86, "Vzz_axis": "at 79° to its shortest bond (to Ga)", "isotope": "69Ga", "quadrupole_coupling_size_MHz": 10.3, "highest_NQR_line_MHz": 5.73}}}, "ground_state": {"method": "r²SCAN", "program": "our DFT code", "energy_above_hull_meV_per_atom": 86, "magnetic_order": "none"}, "notes_on_the_results": {"notes": ["By Löwdin's projections, Ga1's p orbital along the axis of Vzz holds 0.81 electrons, and the two across it 0.73 each on average; Ga2's p orbital along the axis of Vzz holds 0.65 electrons, and the two across it 0.82 each on average; Ga3's p orbital along the axis of Vzz holds 0.82 electrons, and the two across it 0.72 each on average. These counts move charge from anions to cations, so they compare only between sites with like neighbours, and to about 0.03 electron. In our tests an imbalance of under 0.2 electron followed the gradient poorly.", "At La1, La2 and Ni, a coarser mesh of k-points may change the gradient by up to a quarter, or by 0.04 × 10²¹ V/m² where it is small.", "Where the asymmetry is near 1, Vzz's sign and axis say little."]}, "run_times": {"this_property": ["Our DFT code, r²SCAN single point with electric field gradients, 2 runs (6 atoms): 32 s (1,440 k-points) and 52 s (3,072 k-points) on 16 vCPUs (AMD EPYC).", "Our DFT code, r²SCAN single point (6 atoms, 768 k-points): 53 s on 4 vCPUs (AMD EPYC).", "Together these used 26 vCPU-minutes."]}}